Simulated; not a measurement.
{"formula": "YTiZn2", "space_group": "P4/mmm", "property": "orbital make-up of the electronic states", "method": {"name": "r²SCAN, with Löwdin's projections of the states", "program": "our DFT code", "known_error": "In our tests on 61 crystals, our DFT code and VASP agreed within 0.05 eV on a centre and 1 point on a share nine times in ten, but another choice of orbitals often changes a share by 10 to 60% of itself, and typically moves a centre by 0.1 eV, or by 0.3 for an early metal's d and 0.7 for a metal's p."}, "notes": ["Our DFT code projects the states on free atoms' orbitals, made orthogonal by Löwdin's method, and our own script averages over energy, so counts and shares are approximate.", "A shell's centre is the mean energy of the middle 80% of its filled states, over all its element's atoms, and its marks are the means around their 10% and 90% points. Its count includes its share of the bonds, so a formally empty shell has one too.", "In our tests against measurement (in arXiv:1505.05245 and arXiv:2007.11150), r²SCAN put the d states of Zn and Cd 1.6 to 3.2 eV too high.", "Energies are from the Fermi level, and states are counted down to −17 eV. A shell may have gaps between its marks, so its centre is a mean and needn't be a level. Weight in a distant band can pull a mark far out, and the centre too.", "Densities of states are of both spins, and are converged to about 5%, except beside narrow peaks and in dips. Those at the Fermi level are averaged over about 0.1 eV, so beside a steep edge they take in its tail.", "The rest of the states lies in shells that aren't named, such as most elements' outer s, or in no orbital, as between the atoms. Most metals' empty p shells aren't projected on, so their neighbours' counts and shares take in part of that weight.", "The d shell of Y is wide enough to take in part of the neighbours' states, so its weight in the filled states and at the Fermi level can be too high.", "The remaining notes are on the crystal's structure and ground state.", "r²SCAN can give a metal moments that are too large, or that the real one lacks, and can choose the wrong order."], "caution": "The crystal's structure or ground state is in some doubt; see the notes after the results.", "structure": {"cell": {"a": 3.37, "c": 6.618}, "sites": [["Y", "1a", 0, 0, 0], ["Ti", "1b", 0, 0, 0.5], ["Zn", "2h", 0.5, 0.5, 0.2917]], "relaxed_in": "r²SCAN", "starting_structure": "a calculated one from the Alexandria database"}, "values": {"filled_shells": {"Y 4d": {"electrons_per_atom": 2.6, "centre_eV": -1.78, "lower_mark_eV": -4.8, "upper_mark_eV": -0.3}, "Ti 3d": {"electrons_per_atom": 3.1, "centre_eV": -1.26, "lower_mark_eV": -4.2, "upper_mark_eV": -0.3}, "Zn 3d": {"electrons_per_atom": 9.9, "centre_eV": -7.21, "lower_mark_eV": -7.4, "upper_mark_eV": -7.0}}, "states_at_the_fermi_level_per_eV_per_atom": 0.44, "mean_states_per_eV_per_atom_in_ranges_from_the_fermi_level": {"−1.5 to 0 eV": 0.81, "−0.3 to 0 eV": 0.67, "0 to 0.3 eV": 0.49, "0 to 1.5 eV": 0.84}, "shares_at_the_fermi_level_percent": {"Ti 3d": 45, "Y 4d": 33, "Zn 3d": 1, "the rest": 21}, "states_at_the_fermi_level_per_eV_per_atom_of_its_element": {"Y 4d": 0.59, "Ti 3d": 0.79, "Zn 3d": 0.009}}, "ground_state": {"method": "r²SCAN", "program": "our DFT code", "energy_above_hull_meV_per_atom": 78, "magnetic_order": "antiferromagnetic"}, "notes_on_the_results": {"notes": ["Within 1.5 eV of the Fermi level the density of states, per eV and atom and averaged over about 0.1 eV, is highest (1.31) at +1.15 eV. Within 1.5 eV of the Fermi level it is lowest (0.44) at the Fermi level.", "The remaining notes are on the crystal's structure and ground state.", "In its magnetic order, a distortion strains the crystal by up to 0.5%, which is averaged out in the structure that is given."]}, "run_times": {"this_property": ["Our DFT code, r²SCAN single point with density of states (8 atoms, 396 k-points, 2,000-point k-mesh for the density of states, spin-polarised): 77 s on 16 vCPUs (Intel Xeon)."]}}